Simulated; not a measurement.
{"material": "Zr₅Te₄ on 4H-SiC(000-1)", "family": "contacts to silicon carbide", "design": {"semiconductor": "4H-SiC", "face": "(000-1)", "contact": "Zr5Te4"}, "name": "Zr₅Te₄ on 4H-SiC(000-1)", "semiconductor": "4H-SiC", "semiconductor_face": "(000-1)", "contact": "Zr5Te4", "contact_structure": "relaxed from COD 8101423", "contact_space_group": "I4/m", "spin": "none, so any magnetic order is left out", "terminating_element": null, "segregated_element": null, "method": "Periodic cells of alternating semiconductor and contact, each with two interfaces and its own orientation of the contact, which takes the strain. The learned potential PET-MAD chose each cell's endings and arrangement. Our DFT code then relaxed all but the semiconductor's middle in r²SCAN (PAW, 480 eV). A barrier joins r²SCAN's Fermi level to the bulk's HSE06 band edges through the electrostatic potential in that middle, with spin–orbit coupling in the valence edge. It is the named face's, and the interface energy is the mean of that face's and the opposite one's. The interface energy is against the bulk semiconductor and the strained contact, whose strain energy is the learned potential's, at the chemical potentials given, which are in the middle of any range that is left free, and against the pure element for any added atoms. That with no reservoir has each cell at the potentials that favour it least, of those that the two crystals allow. A relaxation has settled once its forces are under 0.12 eV/Å and the next step promises under 0.03 eV, or once they are under 0.35 eV/Å and two steps have gained under 0.03 eV.", "check_against_measurements": {"summary": "This method failed its comparison with measurements on such contacts. Against 8 published barriers of cleanly laid or reacted contacts on bare 6H-SiC, it was 0.39 eV off (root mean square), and 0.18 eV too high on average. Seven more, on oxygen-covered 3C-SiC, were 0.71 eV too low. Over all 15, the difference between two contacts was 0.51 eV off, which is worse than the 0.41 eV of predicting none, and had the right sign in only 12 of 23 pairs that differ by 0.2 eV or more. Most compounds, and interface energies, are unchecked. The calculated gaps are 0.11 to 0.14 eV under the measured ones in Hara's thesis (Kyoto University). So these values are this method's, and aren't known to be a real contact's.", "properties": {}}, "notes": ["with one cell, the barrier is that of the arrangement found, and another search could give a different one", "on this polar face the barrier is rough, as the potential's slope in the semiconductor's middle is followed in a straight line to the face", "every interface is clean and at 0 K; the search lets the outer 3 to 4 Å of each crystal mix, which for a reactive metal can take up most or all of the contact, as that may be only 11 Å thick", "the search is short and can miss the lowest arrangement, and the barriers have no image lowering or band bending", "the k-mesh is shifted to leave out the zone's centre, so states at a band's very edge aren't sampled; a negative barrier means that the Fermi level lies in the band, and its size is rough", "VASP supplied the band edges' small steps from the k-mesh to the true extrema, and the spin–orbit shift", "the search could add or remove outer atoms, so the element that meets the contact needn't be the one that usually ends this face"], "caution": "Some of these results are doubtful; see the notes after them.", "electron_barrier_eV": 1.36, "hole_barrier_eV": 1.78, "hse06_band_gap_eV": 3.14, "interface_energy_J_per_m2": 1.88, "interface_energy_with_no_reservoir_J_per_m2": 2.27, "values_are": "means over the cells", "cells_without_a_result": 0, "barrier_standard_error_eV": 0.27, "barrier_standard_error_is": "from the 0.27 eV by which such a contact's cells usually scatter", "chemical_potentials_against_the_elements_eV": {"Si": -0.36, "C": -0.36, "Zr": -0.87, "Te": -1.09}, "cells": [{"contact_face": "(101)", "contact_strains_percent": [6.7, -1.8], "area_angstrom2": 65.5, "formula": "C72Si73Te15Zr22", "electron_barrier_eV": 1.36, "hole_barrier_eV": 1.78, "interface_energy_J_per_m2": 1.88, "rough_electron_barrier_at_the_opposite_face_eV": 1.05, "k_mesh": [4, 4, 1], "largest_force_eV_per_angstrom": 0.185, "relaxation_settled": false, "thickest_mixed_layer_angstrom": 0.0, "contact_atoms": 37, "contact_atoms_over_3.6_angstrom_from_the_semiconductors": 23, "structure_from_the_learned_potential": {"lattice_angstrom": [[6.152, 5.327, 0.0], [-6.152, 5.327, 0.0], [-2.181, 0.311, 37.812]], "species": ["Te", "Zr", "Zr", "Zr", "Zr", "Te", "Te", "Te", "Zr", "Si", "Si", "Si", "Si", "Si", "Si", "Si", "Si", "Si", "C", "C", "C", "C", "C", "C", "C", "C", "Si", "Si", "Si", "Si", "Si", "Si", "Si", "Si", "C", "C", "C", "C", "C", "C", "C", "C", "Si", "Si", "Si", "Si", "Si", "Si", "Si", "Si", "C", "C", "C", "C", "C", "C", "C", "C", "Si", "Si", "Si", "Si", "Si", "Si", "Si", "Si", "C", "C", "C", "C", "C", "C", "C", "C", "Si", "Si", "Si", "Si", "Si", "Si", "Si", "Si", "C", "C", "C", "C", "C", "C", "C", "C", "Si", "Si", "Si", "Si", "Si", "Si", "Si", "Si", "C", "C", "C", "C", "C", "C", "C", "C", "Si", "Si", "Si", "Si", "Si", "Si", "Si", "Si", "C", "C", "C", "C", "C", "C", "C", "C", "Si", "Si", "Si", "Si", "Si", "Si", "Si", "Si", "C", "C", "C", "C", "C", "C", "C", "C", "Si", "Si", "Si", "Si", "Si", "Si", "Si", "Si", "C", "C", "C", "C", "C", "C", "C", "C", "Zr", "Zr", "Zr", "Zr", "Zr", "Zr", "Te", "Te", "Te", "Zr", "Te", "Zr", "Zr", "Zr", "Zr", "Te", "Te", "Zr", "Te", "Te", "Zr", "Zr", "Zr", "Zr", "Te", "Te", "Zr", "Te"], "cartesian_positions_angstrom": [[-1.296, 3.546, -15.337], [4.254, 4.356, -15.184], [-2.412, 6.25, -15.13], [0.821, 5.225, -14.285], [-0.013, 1.418, -13.377], [-0.477, 7.756, -13.52], [3.286, 6.115, -12.938], [-3.653, 5.374, -12.756], [2.878, 3.121, -12.578], [0.241, 3.768, -12.165], [-0.022, 0.072, -10.549], [-1.537, 7.991, -10.468], [3.09, 5.352, -10.352], [-0.003, 5.271, -10.325], [-1.452, 2.677, -10.368], [-3.108, 5.349, -10.301], [1.495, 2.668, -10.283], [1.541, 8.001, -10.499], [0.002, 8.911, -9.878], [1.531, 6.219, -9.818], [3.077, 3.564, -9.81], [-3.05, 3.545, -9.83], [-1.535, 6.21, -9.812], [4.616, 6.23, -9.765], [-4.65, 6.213, -9.726], [-0.003, 3.547, -9.587], [0.004, 8.891, -7.946], [-1.536, 6.219, -7.879], [4.62, 6.221, -7.868], [3.079, 3.556, -7.878], [-4.63, 6.21, -7.847], [1.54, 6.221, -7.887], [-3.067, 3.544, -7.889], [-0.0, 3.551, -7.755], [0.002, 7.116, -7.295], [4.62, 4.438, -7.284], [-3.077, 7.108, -7.268], [-4.612, 4.426, -7.28], [3.075, 7.104, -7.268], [1.555, 4.454, -7.239], [-1.554, 4.451, -7.236], [-0.006, 1.763, -7.21], [-0.002, 1.768, -5.328], [1.548, 4.448, -5.34], [-4.614, 4.433, -5.364], [-3.074, 7.107, -5.354], [4.618, 4.437, -5.364], [3.076, 7.105, -5.355], [-1.547, 4.447, -5.338], [-0.0, 7.111, -5.37], [-4.609, 6.21, -4.727], [3.081, 3.552, -4.727], [-3.079, 3.55, -4.725], [-1.535, 6.223, -4.729], [0.0, 8.88, -4.734], [4.608, 6.21, -4.724], [0.0, 3.555, -4.724], [1.536, 6.223, -4.73], [-4.614, 6.215, -2.832], [3.076, 3.552, -2.832], [-3.076, 3.552, -2.832], [-1.538, 6.215, -2.832], [0.0, 8.879, -2.832], [4.614, 6.215, -2.832], [0.0, 3.552, -2.832], [1.538, 6.215, -2.832], [-3.076, 5.327, -2.209], [-1.538, 7.991, -2.209], [-1.538, 2.664, -2.209], [0.0, 5.327, -2.209], [1.538, 7.991, -2.209], [0.0, 0.0, -2.209], [1.538, 2.664, -2.209], [3.076, 5.327, -2.209], [-3.076, 5.327, -0.315], [-1.538, 7.991, -0.315], [-1.538, 2.664, -0.315], [0.0, 5.327, -0.315], [1.538, 7.991, -0.315], [0.0, 0.0, -0.315], [1.538, 2.664, -0.315], [3.076, 5.327, -0.315], [-4.614, 6.215, 0.315], [3.076, 3.552, 0.315], [-3.076, 3.552, 0.315], [-1.538, 6.215, 0.315], [0.0, 8.879, 0.315], [4.614, 6.215, 0.315], [0.0, 3.552, 0.315], [1.538, 6.215, 0.315], [-4.614, 6.215, 2.203], [3.076, 3.552, 2.203], [-3.076, 3.552, 2.203], [-1.538, 6.215, 2.203], [0.0, 8.879, 2.203], [4.614, 6.215, 2.203], [0.0, 3.552, 2.203], [1.538, 6.215, 2.203], [0.0, 1.776, 2.826], [1.538, 4.44, 2.826], [-4.614, 4.44, 2.826], [-3.076, 7.103, 2.826], [4.614, 4.44, 2.826], [3.076, 7.103, 2.826], [-1.538, 4.44, 2.826], [0.0, 7.103, 2.826], [0.001, 1.773, 4.72], [1.54, 4.439, 4.72], [-4.615, 4.438, 4.725], [-3.078, 7.102, 4.72], [4.614, 4.436, 4.722], [3.079, 7.105, 4.717], [-1.539, 4.44, 4.724], [-0.002, 7.105, 4.716], [-4.615, 6.213, 5.36], [3.076, 3.547, 5.358], [-3.078, 3.549, 5.364], [-1.54, 6.22, 5.352], [-0.002, 8.874, 5.362], [4.614, 6.213, 5.353], [0.002, 3.548, 5.355], [1.54, 6.222, 5.341], [1.535, 6.226, 7.212], [4.612, 6.205, 7.233], [-1.535, 6.228, 7.233], [0.01, 3.547, 7.238], [3.074, 3.54, 7.243], [-4.614, 6.206, 7.247], [-3.075, 3.55, 7.251], [-0.012, 8.873, 7.249], [0.01, 5.337, 7.815], [3.056, 5.326, 7.833], [-1.535, 2.654, 7.861], [-3.059, 5.326, 7.858], [-0.008, 10.641, 7.865], [1.543, 2.654, 7.875], [1.531, 7.992, 7.889], [-1.542, 7.994, 7.902], [0.018, 5.361, 9.686], [3.068, 5.3, 9.707], [-1.475, 2.641, 9.742], [-3.06, 5.37, 9.746], [6.128, 5.328, 9.763], [1.543, 2.587, 9.78], [1.505, 8.011, 9.792], [-1.565, 7.98, 9.832], [0.025, 3.593, 10.333], [4.585, 6.167, 10.369], [-4.623, 6.162, 10.367], [-3.082, 3.563, 10.4], [-1.48, 6.214, 10.418], [3.064, 3.56, 10.443], [1.522, 6.217, 10.447], [-0.022, 8.885, 10.495], [3.179, 7.072, 11.983], [1.499, 4.311, 12.029], [-1.55, 4.469, 12.018], [-4.604, 4.735, 12.168], [4.578, 4.477, 12.328], [0.028, 7.134, 12.392], [-0.295, 2.188, 13.299], [-2.638, 6.404, 13.881], [2.311, 5.608, 14.437], [-3.061, 3.258, 14.533], [0.135, 9.196, 14.8], [-0.452, 4.636, 15.232], [-1.242, 1.064, 15.732], [-3.867, 5.356, 16.438], [1.527, 7.174, 16.796], [0.988, 2.628, 16.82], [-1.292, 6.332, 17.534], [-1.914, 3.259, 17.868], [3.591, 5.51, 18.119], [1.318, 9.276, 18.813], [0.789, 4.701, 18.876], [0.016, 1.248, 19.25], [-2.542, 5.36, 20.098], [2.831, 7.22, 20.338], [2.34, 2.731, 20.388], [0.077, 6.344, 21.173], [-0.577, 3.318, 21.454], [4.878, 5.692, 21.832]]}, "structure_relaxed_in_r2scan": {"lattice_angstrom": [[6.152, 5.327, 0.0], [-6.152, 5.327, 0.0], [-2.27, -0.175, 37.986]], "species": ["Te", "Zr", "Zr", "Zr", "Zr", "Te", "Te", "Te", "Zr", "Si", "Si", "Si", "Si", "Si", "Si", "Si", "Si", "Si", "C", "C", "C", "C", "C", "C", "C", "C", "Si", "Si", "Si", "Si", "Si", "Si", "Si", "Si", "C", "C", "C", "C", "C", "C", "C", "C", "Si", "Si", "Si", "Si", "Si", "Si", "Si", "Si", "C", "C", "C", "C", "C", "C", "C", "C", "Si", "Si", "Si", "Si", "Si", "Si", "Si", "Si", "C", "C", "C", "C", "C", "C", "C", "C", "Si", "Si", "Si", "Si", "Si", "Si", "Si", "Si", "C", "C", "C", "C", "C", "C", "C", "C", "Si", "Si", "Si", "Si", "Si", "Si", "Si", "Si", "C", "C", "C", "C", "C", "C", "C", "C", "Si", "Si", "Si", "Si", "Si", "Si", "Si", "Si", "C", "C", "C", "C", "C", "C", "C", "C", "Si", "Si", "Si", "Si", "Si", "Si", "Si", "Si", "C", "C", "C", "C", "C", "C", "C", "C", "Si", "Si", "Si", "Si", "Si", "Si", "Si", "Si", "C", "C", "C", "C", "C", "C", "C", "C", "Zr", "Zr", "Zr", "Zr", "Zr", "Zr", "Te", "Te", "Te", "Zr", "Te", "Zr", "Zr", "Zr", "Zr", "Te", "Te", "Zr", "Te", "Te", "Zr", "Zr", "Zr", "Zr", "Te", "Te", "Zr", "Te"], "cartesian_positions_angstrom": [[-1.242, 3.998, -15.478], [4.268, 4.874, -15.341], [-2.475, 6.692, -15.276], [0.946, 5.721, -14.554], [0.031, 1.872, -13.088], [-0.439, 8.187, -13.812], [3.372, 6.41, -13.034], [-3.536, 5.795, -12.8], [3.031, 3.475, -12.492], [0.4, 4.39, -12.392], [-0.02, 0.144, -10.562], [-1.534, 7.997, -10.468], [3.082, 5.354, -10.356], [0.007, 5.269, -10.336], [-1.405, 2.653, -10.502], [-3.1, 5.384, -10.314], [1.454, 2.67, -10.366], [1.544, 8.005, -10.246], [0.008, 8.928, -9.895], [1.535, 6.236, -9.768], [3.06, 3.563, -9.808], [-3.028, 3.564, -9.875], [-1.526, 6.221, -9.782], [4.594, 6.24, -9.746], [-4.627, 6.233, -9.707], [-0.002, 3.546, -9.608], [0.003, 8.9, -7.935], [-1.541, 6.226, -7.879], [4.619, 6.226, -7.884], [3.069, 3.552, -7.898], [-4.625, 6.217, -7.853], [1.543, 6.222, -7.855], [-3.056, 3.549, -7.892], [-0.003, 3.543, -7.793], [-0.001, 7.12, -7.277], [4.613, 4.443, -7.278], [-3.078, 7.113, -7.256], [-4.607, 4.43, -7.269], [3.08, 7.112, -7.249], [1.55, 4.448, -7.229], [-1.544, 4.454, -7.23], [-0.001, 1.766, -7.206], [-0.002, 1.768, -5.335], [1.546, 4.446, -5.34], [-4.611, 4.438, -5.362], [-3.075, 7.11, -5.36], [4.616, 4.433, -5.365], [3.08, 7.108, -5.351], [-1.547, 4.448, -5.34], [-0.001, 7.113, -5.366], [-4.608, 6.217, -4.722], [3.08, 3.553, -4.721], [-3.079, 3.554, -4.721], [-1.535, 6.228, -4.725], [0.004, 8.882, -4.73], [4.611, 6.21, -4.721], [0.001, 3.556, -4.722], [1.536, 6.227, -4.727], [-4.614, 6.215, -2.832], [3.076, 3.552, -2.832], [-3.076, 3.552, -2.832], [-1.538, 6.215, -2.832], [0.0, 8.879, -2.832], [4.614, 6.215, -2.832], [0.0, 3.552, -2.832], [1.538, 6.215, -2.832], [-3.076, 5.327, -2.209], [-1.538, 7.991, -2.209], [-1.538, 2.664, -2.209], [0.0, 5.327, -2.209], [1.538, 7.991, -2.209], [0.0, 0.0, -2.209], [1.538, 2.664, -2.209], [3.076, 5.327, -2.209], [-3.076, 5.327, -0.315], [-1.538, 7.991, -0.315], [-1.538, 2.664, -0.315], [0.0, 5.327, -0.315], [1.538, 7.991, -0.315], [0.0, 0.0, -0.315], [1.538, 2.664, -0.315], [3.076, 5.327, -0.315], [-4.614, 6.215, 0.315], [3.076, 3.552, 0.315], [-3.076, 3.552, 0.315], [-1.538, 6.215, 0.315], [0.0, 8.879, 0.315], [4.614, 6.215, 0.315], [0.0, 3.552, 0.315], [1.538, 6.215, 0.315], [-4.614, 6.215, 2.203], [3.076, 3.552, 2.203], [-3.076, 3.552, 2.203], [-1.538, 6.215, 2.203], [0.0, 8.879, 2.203], [4.614, 6.215, 2.203], [0.0, 3.552, 2.203], [1.538, 6.215, 2.203], [0.0, 1.776, 2.826], [1.538, 4.44, 2.826], [-4.614, 4.44, 2.826], [-3.076, 7.103, 2.826], [4.614, 4.44, 2.826], [3.076, 7.103, 2.826], [-1.538, 4.44, 2.826], [0.0, 7.103, 2.826], [0.004, 1.774, 4.722], [1.54, 4.436, 4.723], [-4.616, 4.437, 4.726], [-3.079, 7.105, 4.721], [4.616, 4.44, 4.724], [3.076, 7.106, 4.718], [-1.539, 4.441, 4.726], [0.002, 7.108, 4.717], [-4.612, 6.212, 5.357], [3.08, 3.551, 5.356], [-3.077, 3.55, 5.356], [-1.538, 6.223, 5.343], [-0.001, 8.877, 5.36], [4.613, 6.218, 5.349], [-0.0, 3.548, 5.352], [1.541, 6.22, 5.339], [1.539, 6.228, 7.22], [4.615, 6.212, 7.239], [-1.536, 6.229, 7.232], [0.013, 3.548, 7.244], [3.074, 3.54, 7.25], [-4.615, 6.21, 7.253], [-3.078, 3.553, 7.251], [-0.008, 8.877, 7.256], [0.012, 5.342, 7.81], [3.061, 5.328, 7.839], [-1.539, 2.663, 7.861], [-3.058, 5.327, 7.851], [-0.01, 10.644, 7.865], [1.544, 2.656, 7.882], [1.533, 7.992, 7.888], [-1.539, 7.996, 7.896], [0.005, 5.356, 9.675], [3.076, 5.308, 9.719], [-1.49, 2.647, 9.75], [-3.075, 5.381, 9.743], [6.146, 5.339, 9.771], [1.541, 2.609, 9.802], [1.515, 8.017, 9.799], [-1.555, 7.985, 9.824], [0.008, 3.603, 10.322], [4.59, 6.175, 10.373], [-4.618, 6.181, 10.367], [-3.083, 3.57, 10.403], [-1.489, 6.213, 10.386], [3.071, 3.562, 10.442], [1.522, 6.218, 10.436], [-0.005, 8.889, 10.482], [3.203, 7.07, 12.015], [1.484, 4.404, 12.02], [-1.565, 4.471, 11.988], [-4.627, 4.681, 12.17], [4.533, 4.4, 12.256], [0.002, 7.108, 12.321], [-0.302, 2.289, 13.353], [-2.623, 6.433, 13.847], [2.327, 5.573, 14.455], [-3.06, 3.259, 14.545], [0.143, 9.152, 14.812], [-0.442, 4.73, 15.233], [-1.264, 0.993, 15.684], [-3.846, 5.384, 16.402], [1.512, 7.136, 16.807], [0.911, 2.596, 16.857], [-1.314, 6.333, 17.562], [-1.957, 3.265, 17.809], [3.603, 5.495, 18.115], [1.277, 9.325, 18.784], [0.8, 4.738, 18.864], [-0.05, 1.262, 19.333], [-2.568, 5.352, 20.14], [2.765, 7.248, 20.237], [2.298, 2.73, 20.434], [0.077, 6.392, 21.104], [-0.62, 3.327, 21.473], [4.686, 5.782, 21.966]]}}], "notes_on_the_results": {"notes": ["the relaxation of cell 1 stopped before it had settled, so those values aren't a fully relaxed interface's", "the search could add or remove atoms at the chemical potentials given, as if from a reservoir, and the interface energy includes what that gained; had the two crystals been their only source, with pure elements left over, the same cells would give 2.27 J/m², or less if those elements reacted in turn"]}, "run_times": ["structure search with the learned potential PET-MAD (182 atoms): 1,120 s on 16 vCPUs (AMD EPYC).", "r²SCAN relaxation in our DFT code (182 atoms): 558 s on 16 vCPUs (AMD EPYC).", "r²SCAN single point in our DFT code (182 atoms): 669 s on 16 vCPUs (AMD EPYC)."]}